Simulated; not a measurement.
{"formula": "PbN2S2", "space_group": "P2_12_12_1", "property": "refractive index and optical absorption", "method": {"name": "r²SCAN+rVV10 by independent particles, moved to HSE06's gap, without excitons, local fields, phonons or spin–orbit coupling", "program": "dft", "known_error": "In our tests on 54 crystals with direct gaps over 1.2 eV, it missed the refractive index measured below the gap by 3% on average, while Abbe numbers were about a quarter too high, and absorption near the edge was often only half the measured."}, "notes": ["Local fields would lower the index and the absorption most for light polarised perpendicular to its chains. If p, d or f levels of Pb form a band edge, spin–orbit coupling mixes them, which can brighten a weak or forbidden transition, though not one that parity forbids, and can shrink the spread between polarisations.", "The onsets share the error of HSE06's gap. In our tests on 150 semiconductors to which it gave 1 to 4 eV, HSE06 missed the measured gap by 0.3 eV on average, and was up to about 1 eV too narrow in ionic ones.", "Coordinates of k are in the reciprocal axes of the conventional cell."], "caution": "Some of these results are doubtful; see the notes after them.", "structure": {"cell": {"a": 4.132, "b": 7.465, "c": 12.718}, "sites": [["Pb", "4a", 0.0993, 0.1359, 0.1191], ["N", "4a", 0.0139, 0.4057, 0.0188], ["N", "4a", 0.1966, 0.4107, 0.6694], ["S", "4a", 0.0562, 0.5995, 0.7267], ["S", "4a", 0.0865, 0.5893, 0.0685]], "relaxed_in": "r²SCAN+rVV10", "starting_structure": "a calculated one from the Materials Project"}, "values": {"refractive_index_at_long_wavelengths": 2.58, "electronic_permittivity": 6.64, "refractive_index_at_589_nm": 3.1, "refractive_index_at_589_nm_by_polarisation": {"along a": 2.95, "along b": 2.84, "along c": 3.48}, "birefringence_at_long_wavelengths": 0.259, "birefringence_at_589_nm": 0.634, "abbe_number": null, "onset_of_direct_absorption_at_1_per_μm_eV": 2.03, "onset_above_band_gap_eV": 0.3, "onset_of_direct_absorption_at_10_per_μm_eV": 2.31, "direct_absorption_at_589_nm_per_μm": 1.7, "efficiency_of_an_ideal_solar_cell_0.5_μm_thick_by_direct_absorption_percent": 19.2}, "ground_state": {"method": "r²SCAN+rVV10", "program": "dft", "energy_above_hull_meV_per_atom": 502, "magnetic_order": "none"}, "notes_on_the_results": {"notes": ["Every transition is moved up by 0.57 eV, which makes the least direct gap 1.83 eV, as in HSE06. The band gap in HSE06 is 1.73 eV, and without phonons nothing is absorbed between the two.", "The transition across r²SCAN+rVV10's least direct gap, at a point near k = (0.11, 0, 0.01), is forbidden or nearly so: its Kane energy 2|p|²/m is under 0.01 eV. The first transition at that point whose mean Kane energy is 1 eV or more lies 2.37 eV higher.", "Some polarisation reaches 1 per μm at 2.01 eV, and at 2.12 eV all of them do, a spread of 0.11 eV. By axis, it is first reached at 2.12 eV along a, 2.01 eV along b and 2.01 eV along c.", "Up to 9 eV, the mean ε₂, smoothed by 0.1 eV, has peaks of 4.7 at 2.9 eV and 8.1 at 5.4 eV.", "Light of 589 nm lies above the direct gap, so the index there is the real part of a complex one, which we haven't tested and which can change fast with the wavelength. The mean index rises by 0.0453 from 656 to 486 nm, for an Abbe number of 46.6, which doesn't count, since the crystal absorbs at or near those wavelengths.", "Sunlight (AM1.5G) offers 21.6 mA/cm² above the band gap of 1.73 eV, of which a film 500 nm thick on a mirror, with no reflection at its front, absorbs 14.6 by direct transitions. With only the radiative loss of a perfect absorber with that gap, a film's efficiency would be 19.2%.", "The remaining notes are on the crystal's structure and ground state.", "Learned potentials relaxed some other structures of this formula and put them higher, and DFT didn't calculate them, so one may still be lower.", "Spin–orbit coupling narrows the gap in r²SCAN+rVV10 little, if at all. In our tests on such compounds of Pb, Bi or Po, that gap was typically 20 to 30% narrower than HSE06's, which may itself be too wide."]}, "run_times": {"this_property": ["HSE06 single point with band energies (20 atoms, 48 k-points, bands at 3 k-points): 53 s on 32 vCPUs (Intel Xeon).", "r²SCAN+rVV10 single point with independent-particle optics (20 atoms, 48 k-points, 24-point k-mesh for the optics, 148 bands, k·p interpolation between the k-points): 99 s on 4 vCPUs (Intel Xeon).", "r²SCAN+rVV10 single point with independent-particle optics (20 atoms, 48 k-points, 1 k-point for the optics, 28 empty bands): 64 s on 4 vCPUs (Intel Xeon).", "Together these used 39 vCPU-minutes."]}}